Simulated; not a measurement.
{"formula": "CuTi2O2(PO4)2", "space_group": "P2_1/c", "property": "Bader charges", "method": {"name": "r²SCAN+U (U = 3 eV on Cu and 1.4 eV on Ti), with Bader's analysis of the density", "program": "our DFT code", "known_error": "In our tests on over 100 crystals, our DFT code's and VASP's mean charges of an element differed by 0.01 e in the median, and by about 0.3 e at most, in perchlorates, where our DFT code's match a calculation with all the electrons."}, "notes": ["Sites are numbered by element in the order of the structure's list, and are given only where an element's atoms differ by 0.05 e or more.", "A Bader charge is not an oxidation state: in a salt it's usually smaller, and in an alloy it also counts how the atoms share the space.", "Our own script averages the atoms' charges, and gives any maximum of the density on a bond between two like atoms of a non-metal or metalloid to those atoms.", "The remaining notes are on the crystal's structure and ground state.", "A crystal with this formula and space group has been made, but this one began from another, predicted structure, and needn't have the same arrangement of atoms.", "In our tests on ten oxides and oxychlorides of divalent Cu, the gap in r²SCAN with a U missed measured ones by 0.4 eV on average, and was from 1.0 too narrow to 0.4 too wide.", "r²SCAN+U can choose the wrong magnetic order, or give one to a crystal that really has none."], "caution": "The crystal's structure or ground state is in some doubt; see the notes after the results.", "values": {"mean_charges_e": {"Cu": 1.31, "Ti": 2.43, "P": 3.91, "O": -1.4}, "charges_of_unlike_sites_e": {"O1": -1.48, "O2": -1.1, "O3": -1.46, "O4": -1.5, "O5": -1.45}, "mean_basin_volumes_Å3": {"Cu": 9.2, "Ti": 7.1, "P": 2.7, "O": 14.1}}, "structure": {"cell": {"a": 7.269, "b": 7.097, "c": 7.446, "beta": 117.93}, "sites": [["Cu", "2a", 0, 0, 0], ["Ti", "4e", 0.2636, 0.2209, 0.796], ["P", "4e", 0.2506, 0.6326, 0.0015], ["O", "4e", 0.0577, 0.7382, 0.3974], ["O", "4e", 0.2254, 0.1551, 0.0035], ["O", "4e", 0.2424, 0.5202, 0.1732], ["O", "4e", 0.2494, 0.4995, 0.8392], ["O", "4e", 0.4424, 0.7403, 0.5886]], "relaxed_in": "r²SCAN+U (U = 3 eV on Cu and 1.4 eV on Ti)", "starting_structure": "a calculated one from the Open Quantum Materials Database"}, "ground_state": {"method": "r²SCAN+U", "program": "our DFT code", "energy_above_hull_meV_per_atom": 0, "magnetic_order": "antiferromagnetic", "kind_of_order_is_decided_in_this_method": false}, "notes_on_the_results": {"notes": ["The remaining notes are on the crystal's structure and ground state.", "The magnetic order is undecided, since the lowest states are too close to rank with confidence.", "The gap depends on the order: in r²SCAN+U and on the same k-points, another state, with a net moment of 1.0 μB per formula unit, has a gap that is 0.09 eV narrower."]}, "run_times": {"this_property": ["Our DFT code, r²SCAN+U single point with Bader charges (30 atoms, 120 k-points, spin-polarised): 81 s on 16 vCPUs (AMD EPYC)."]}}